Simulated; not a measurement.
{"formula": "RuIn3", "space_group": "P4_2/mnm", "property": "the elastic constants, and the bulk, shear and Young's moduli, in a hybrid", "method": {"name": "small strains in a hybrid, starting from the crystal as relaxed in B3LYP", "program": "dft", "run_in": "B3LYP", "as_run": ["The DFT code strained the relaxed crystal in B3LYP. Its stresses are corrected for a coarse k-mesh by runs of r²SCAN."], "in_general": "The crystal is strained slightly along each independent direction, in the hybrid that relaxed it and its own magnetic order. Each cell's atoms are relaxed on a coarse k-mesh, and r²SCAN's change of stress on a fine one corrects for that, except in a magnetic or correlated insulator, or where a strain nearly closes r²SCAN's gap. The moduli are Hill's means at 0 K. The DFT code relaxes the crystal and each strained cell's atoms, and gives the stresses. Our own scripts combine them and fit the constants."}, "notes": ["The DFT code strained the relaxed crystal in B3LYP. Its stresses are corrected for a coarse k-mesh by runs of r²SCAN."], "structure": {"cell": {"a": 7.111, "c": 7.442}, "sites": [["Ru", "4f", 0.1583, 0.1583, 0], ["In", "4c", 0, 0.5, 0], ["In", "8j", 0.3458, 0.3458, 0.2641]], "relaxed_in": "B3LYP", "starting_structure": "a calculated one from the Materials Project"}, "values": {"bulk_modulus_in_GPa": 80, "shear_modulus_in_GPa": 48, "Young's_modulus_in_GPa": 121}, "notes_on_the_results": {"notes": ["Elastic constants in GPa (atoms relaxed under strains of about 1%, x along a and y in the plane of a and b): C₁₁ = 142, C₁₂ = 56.6, C₁₃ = 56.2, C₃₃ = 109, C₄₄ = 58.8, C₆₆ = 57.6.", "A polycrystal, by Hill's mean: bulk modulus 80.5 GPa, shear modulus 48.4 GPa, Young's modulus 121 GPa, Poisson's ratio 0.25.", "Held at B3LYP's lattice and not its own, and with its atoms relaxed, r²SCAN gives a bulk modulus of 75.3 GPa and a shear modulus of 47.5 GPa."]}, "run_times": {"this_calculation": ["r²SCAN relaxation in a fixed cell for the elastic constants, 5 runs (16 atoms, 128 k-points, 4 steps): 17 to 42 s each on 16 vCPUs, summing to 2.5 min.", "B3LYP relaxation in a fixed cell for the elastic constants, 4 runs (16 atoms, 8 k-points): from 17 s (3 steps) to 28 s (4 steps) on 16 vCPUs (AMD EPYC), summing to 90 s.", "r²SCAN single point for the elastic constants, 6 runs (16 atoms): from 5 s (8 k-points) to 17 s (128 k-points) on 4 vCPUs (AMD EPYC), summing to 54 s.", "r²SCAN single point for the elastic constants, 2 runs (16 atoms, 128 k-points): 11 to 65 s each on 16 vCPUs.", "Together these used 88 vCPU-minutes."]}}